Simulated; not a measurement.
{"fragment": "Mo(HF)NF4", "formula": "MoHNF5", "face": "β-Mo₂N(001)", "about": "Part of a network of reactions for the thermal atomic layer deposition of Mo2N on itself. The slab was cut from the crystal at rev-vdW-DF2's lattice (a = 4.244, c = 7.987 Å), and is 10.3 Å thick, with its lowest 67% of atoms held and Mo and N outermost. In rev-vdW-DF2 it had the lowest surface energy of 12 endings with the film's own formula, of 8 low-index faces that aren't polar, each in its smallest cell. In rev-vdW-DF2's tests of this slab with Cl, CO and an adatom, a finer k-mesh than the energies' moved an energy of adsorption by up to 0.03 eV (1.3%), a wider cell (where the site was the same) by 0.01 eV (0.4%), and more held layers by 0.01 eV (0.6%), where the percentages are of those energies' mean size. In rev-vdW-DF2 3.5% of the bulk crystal's phonon modes are imaginary, down to 125i cm⁻¹, so it may distort, though this slab didn't. By that functional's static energies this ending would take up more N wherever the film is stable, so a lone fragment here binds to a face that would probably be partly covered. Vibrations are taken on a rigid slab, so by the reduced mass the stretch of a bond to one of its N, other than H's, can be a quarter or more too low. The film is taken to be this form of the crystal, though it may grow in another, or be amorphous.", "method": "Plane-wave PAW DFT. rev-vdW-DF2 made the structures and vibrations, from starts that learned potentials proposed, and r²SCAN+rVV10, optB88-vdW and RPBE are single points on those structures. optB88-vdW is close kin to rev-vdW-DF2, so their agreement shows little, and RPBE has no dispersion, so it binds large fragments too weakly. A star marks what is adsorbed. Each fragment is alone in its cell on a clean face, where a film that grows is crowded and rough. Energies are electronic, with no zero-point energy unless they say so. The slab is Mo72N36, with its lowest 72 atoms held, in a cell of 1.08 nm² by 27.5 Å, with a dipole correction. Its k-mesh is 2×2 shifted for structures and 3×3 shifted for energies, which are extrapolated from a Gaussian smearing of 0.2 eV. Each energy had a search for lower electronic states. rev-vdW-DF2's also tested for a magnet, and the other methods have spin only where it found one. Free molecules and solids were relaxed in rev-vdW-DF2 too, in cells and meshes of their own, and each method has one cutoff for them and the slab. Atoms count as bonded within 1.22 times the sum of their covalent radii plus 0.1 Å, and hollows of different stacking aren't told apart. Wavenumbers are with the slab held still, so by the reduced mass the stretch of a bond to one of its atoms is too low, by up to about half where that atom is much the lighter.", "search": "The learned potential PET-MAD relaxed 112 starts, which were made by docking it at random sites. It then tried 96 changes to the lowest. Another learned potential relaxed 144 more starts. DFT relaxed 4 of the proposed structures.", "known_errors": ["Against 9 binding energies of H, O and small molecules on Ru, Rh and Ir, derived from measurements, the mean absolute error was 0.33 eV (29% of the mean size) in rev-vdW-DF2, 0.49 (43%) in r²SCAN+rVV10, 0.33 (29%) in optB88-vdW and 0.29 (25%) in RPBE. In rev-vdW-DF2, all of them were too strong. RPBE's error is mostly that of NH₃ and two alkanes, which it binds too weakly or not at all. In rev-vdW-DF2, 7 differences between them of over 0.2 eV (0.61 on average) were 25% off, and 100% had the right sign. So rev-vdW-DF2 missed our pass mark (0.2 eV and 25%, with differences under 50% off and 85% right in sign). Trends between faces are barely tested. No measured case had a halogen, a precursor or a large ligand, or was on Mo or a compound.", "In all 26 whole reactions that were checked against tabulated enthalpies (of metal halides, carbonyls and RuO₄), all four methods put the way from the gaseous precursor to the film too far uphill, by a mean 1.6 to 1.9 eV a molecule (47% to 57% of the mean size). Their spread doesn't show this error, and how it's shared among the steps is unknown.", "A random 75 early fragments were searched again, about three times as hard and from another seed. In rev-vdW-DF2 that found a state over 0.1 eV lower (3% of a mean formation energy) in 6 of them, by at most 0.8 eV. The larger ones among them had had about 50 to 65 starts on PET-MAD, where later ones have 112."], "first_starts_that_became_something_else_on_PET-MAD": {"MoNF4* + HF*": 50, "Mo(HF)NF3* + F*": 9, "MoNF3* + HF* + F*": 7, "Mo(NH)F4* + F*": 5, "others": 9}, "formation_energy_eV": {"reaction": "Mo(solid) + 5 HF(g) + NH3(g) → Mo(HF)NF4* + 3.5 H2(g)", "rev-vdW-DF2": -4.3, "r²SCAN+rVV10": -5.25, "optB88-vdW": -4.82, "RPBE": -2.11, "range": "3.14 eV, 76% of their mean size (0.95 eV without RPBE)", "signs": "agree"}, "in_rev-vdW-DF2": {"bonded": "Mo to 4 Mo; F to 1 Mo (×4); N to 5 Mo", "bonds_to_the_slab_Å": {"Mo1–Mo(s)": [2.53, 2.81, 3.17, 3.23], "F4–Mo(s)": [2.13], "F5–Mo(s)": [2.15], "F6–Mo(s)": [2.14], "F7–Mo(s)": [2.27], "N8–Mo(s)": [2.02, 2.07, 2.11, 2.18, 2.64]}, "own_bonds_Å": {"Mo1–F2": 2.33, "F2–H3": 0.96, "Mo1–F4": 2.04, "Mo1–F5": 2.1, "Mo1–F6": 2.06, "Mo1–F7": 2.07, "Mo1–N8": 2.02}, "bader_charge_e": -2.32, "bader_charges_e": {"Mo1": 1.72, "F2": -0.7, "H3": 0.72, "F4": -0.68, "F5": -0.69, "F6": -0.69, "F7": -0.71, "N8": -1.29}, "work_function_eV": {"clean": 4.15, "with_it": 4.33}, "d_band_centre_of_the_bonded_atoms_when_clean_eV": -0.33, "moment_of_the_cell_μB": 0.74, "largest_move_of_a_slab_atom_Å": 0.44, "wavenumbers_cm-1": "75 86 116 134 140 165 173 205 213 224 252 288 312 322 390 405 439 464 474 542 612 652 740 3454", "poses_and_their_eV_above_it_on_the_structures_mesh": [["Mo to 4 Mo; F to 1 Mo (×4); N to 5 Mo", 0.0], ["Mo to 4 Mo; F to 1 Mo (×4); N to 5 Mo", 0.02], ["F to 1 Mo (×2); N to 2 Mo", 0.29]], "structure_Å": "Mo1 0.00 0.00 1.74; F2 -0.42 -0.24 4.02; H3 -1.08 -0.90 3.78; F4 -1.36 1.52 1.93; F5 1.57 -1.37 1.97; F6 1.51 1.41 1.83; F7 -1.49 -1.39 2.13; N8 0.67 -0.20 -0.16; Mo(s) -1.13 -1.31 -0.11; Mo(s) 1.79 1.66 -0.28; Mo(s) -1.28 1.58 -0.20; Mo(s) 2.08 -1.64 -0.11; Mo(s) 0.27 0.27 -2.13"}, "doubts": ["Some of these results are doubtful; see the notes after them."], "notes_on_the_results": {"doubts": ["It has a moment in r²SCAN+rVV10 that differs from rev-vdW-DF2's by over 2 μB, so that energy may include the slab's own magnetism.", "In DFT 1 of its 4 starts didn't stay whole, and the lowest of those became MoNF4* + HF*, so this minimum may be a high and short-lived one, whose energy is no guide to how strongly the face binds it."]}, "run_times": ["a search for a fragment's poses with the learned potential PET-MAD (116 atoms): 1,822 s on 16 vCPUs (Intel Xeon).", "relaxations with a learned potential, and not DFT (116 atoms): 24 s on one shared H100.", "rev-vdW-DF2 relaxation of a slab, 5 runs (108 to 116 atoms): 56 to 1,052 s each on 16 vCPUs (AMD EPYC, Intel Xeon).", "rev-vdW-DF2 single point on a slab, with a search for lower electronic states, 2 runs (108 atoms): 31 to 1,487 s each on 16 vCPUs (AMD EPYC, Intel Xeon).", "r²SCAN+rVV10 single point on a slab, with a search for lower electronic states (108 atoms): 227 s on 16 vCPUs (AMD EPYC).", "optB88-vdW single point on a slab, with a search for lower electronic states (108 atoms): 95 s on 16 vCPUs (Intel Xeon).", "RPBE single point on a slab, with a search for lower electronic states (108 atoms): 122 s on 16 vCPUs (Intel Xeon).", "rev-vdW-DF2 single point on a slab, with a search for lower electronic states (116 atoms): 673 s on 32 vCPUs (Intel Xeon).", "rev-vdW-DF2 force constants of an adsorbate by finite differences in the DFT code, 2 runs (116 atoms): 889 to 1,807 s each on 16 vCPUs (AMD EPYC, Intel Xeon).", "r²SCAN+rVV10 single point on a slab, with a search for lower electronic states (116 atoms): 1,479 s on 32 vCPUs (Intel Xeon).", "optB88-vdW single point on a slab, with a search for lower electronic states (116 atoms): 408 s on 32 vCPUs (Intel Xeon).", "RPBE single point on a slab, with a search for lower electronic states (116 atoms): 637 s on 32 vCPUs (Intel Xeon)."]}